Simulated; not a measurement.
{"material": "amorphous SiO₂/largely crystalline HfO₂ with an oxide layer of 50% Gd and 50% La", "family": "dipole layers between amorphous silica and largely crystalline hafnia", "design": {"dopant": "La", "codopant": "Gd", "share": 50}, "added_cations_1e14_per_cm2": {"Gd": 3.63, "La": 3.63}, "method": "Learned potentials made this structure. NEP89 quenched the two films, and PET-MAD relaxed them, and then, with every mass set to 25 u, melted the middle of the stack at 5000 K, held it at 3200 K for 4.5 ps, cooled it to 1400 K in 9 ps and then to 100 K, and relaxed it. r²SCAN in VASP at 420 eV (PAW, Γ point, dipole correction) then relaxed it for up to 12 steps, towards 0.12 eV/Å. Atoms tagged 0 stayed where the potentials put them, and those tagged 2 moved as one body. A threshold shift is the vacuum step of a blank, which is the same stack with a layer of HfO₂, less this stack's. The learned potential is poor for open 4f shells, so it melted Y in place of Gd, and only the DFT relaxation tells the two apart. There Gd is trivalent, with its 4f electrons held in the core, so their levels are left out of the gap. Our DFT code has no PAW file of Eu, Gd or Yb with 4f in the core, so VASP calculated these cells. The undoped ones are our DFT code's.", "check_against_measurements": "This method missed its check: for six elements, differences between mean shifts were 0.32 V off, where 0.25 was allowed and predicting no change gives 0.44. That supports a large change's direction, and not its size. The other quantities are unchecked. Measured with Gd alone, in other stacks: about −0.35 V from a cap of unknown dose, though +0.11 V without the gate's silicon overlayer (Caraveo-Frescas et al., Applied Physics Letters, 2012).", "limits": "There is no silicon channel, gate metal or fixed charge, and the layer was put at the interface by hand. The potentials have no explicit long-range electrostatics. PET-MAD's energies favour large dipoles more than r²SCAN's do, so it probably exaggerates differences between layers. The slab's free faces can set its gap. The melt's height is fixed by an assumed volume for each oxide, which the added thickness mostly repeats.", "note": "This is one small glass. Its step scatters from glass to glass by 0.6 to 1.2 V, depending on the layer, so only the mean of many is a prediction. A state's shares are of its weight inside VASP's PAW spheres, and another division would give other shares.", "zero_of_the_shifts": "The blank only adds HfO₂ to HfO₂, which should shift nothing, yet its vacuum step lies 0.26 ± 0.05 V from that of the stack with no layer, for an unknown cause. So the zero of these shifts is unsure by about that much, and those from the blank were mostly more negative than the measured ones.", "threshold_shift_of_all_cells_V": {"mean": -0.617, "standard_error": 0.077, "cells": 128, "mean_from_the_stack_with_no_layer": -0.352}, "r2SCAN": {"vacuum_step_hafnia_less_silica_eV": -0.036, "slab_gap_eV": 3.234, "highest_filled_state_shares": {"O": 0.95, "Si": 0.0, "Hf": 0.05, "La": 0.0, "Gd": 0.0}, "lowest_empty_state_shares": {"O": 0.02, "Si": 0.0, "Hf": 0.0, "La": 0.95, "Gd": 0.02}, "threshold_shift_V": -1.644, "largest_force_left_eV_per_angstrom": 0.481, "dopants": {"Gd": {"effective_coordination_number": 5.67, "oxygen_bond_angstrom": 2.295, "share_of_its_oxygens_on_Si": 0.68, "share_of_its_oxygens_on_Hf": 0.41}, "La": {"effective_coordination_number": 4.3, "oxygen_bond_angstrom": 2.38, "share_of_its_oxygens_on_Si": 0.59, "share_of_its_oxygens_on_Hf": 0.47}}, "Si_O_Si_bridges": 38, "oxygens_on_one_Si": 20, "O_O_bonds": 0}, "structure_from_the_learned_potentials": {"cell_angstrom": [10.5, 10.5, 30.0], "elements": "O O Si O O Si O Si Si O O O Si O O O O O O O O O O Si O O O O O Si Si O Si Si O O O O Si O O O O Si Si O Si Si Si O O Si Si O Si O O O Si O O O Si O Si O O Si O O O Si O O Hf O O O Hf O Hf O O O O O O Hf O O Hf O O O O O Hf O Hf O Hf O Hf O Hf Hf O Hf Hf Hf O Hf O O Hf O O Hf O Hf O Hf O O O O O O O O Hf Hf O Hf O O O O Hf O Hf O O O La Gd O La O O O Gd La O O O O O Gd O Gd La O O", "tags": "10111001000001111011110001100110010111100010001010000010110100100001101012122121121112211211112112221122221222212121212211221221111211122221121211111111111111111111", "positions_angstrom": [[7.169, 8.195, 11.955], [4.267, 9.809, 9.052], [3.443, 1.085, 12.229], [7.009, 3.856, 13.313], [3.671, 2.681, 12.312], [1.011, 0.326, 7.005], [6.202, 9.382, 7.131], [9.834, 7.905, 15.215], [4.406, 6.244, 7.473], [1.91, 1.123, 5.903], [3.037, 5.492, 7.864], [6.726, 3.792, 5.444], [10.164, 8.204, 6.892], [1.125, 6.526, 10.239], [8.735, 2.074, 14.467], [4.236, 1.113, 17.083], [9.083, 2.363, 11.927], [7.624, 4.59, 7.862], [2.139, 9.114, 10.671], [8.45, 7.677, 14.237], [6.876, 1.422, 12.515], [3.068, 0.985, 10.574], [8.337, 10.475, 8.122], [10.288, 6.881, 9.433], [7.386, 8.302, 9.17], [1.869, 4.006, 9.636], [0.11, 0.81, 10.701], [5.408, 3.419, 7.725], [9.9, 5.67, 8.427], [3.279, 2.41, 17.079], [7.082, 8.305, 13.604], [10.489, 1.35, 7.71], [3.357, 1.663, 6.43], [1.977, 5.28, 10.837], [8.288, 2.269, 6.79], [5.792, 1.605, 14.877], [3.5, 5.576, 11.099], [4.564, 5.327, 14.112], [8.027, 8.576, 10.646], [9.252, 4.658, 5.94], [2.946, 2.609, 7.711], [0.332, 9.541, 6.279], [6.914, 9.856, 14.079], [2.288, 4.052, 8.039], [7.985, 3.82, 6.472], [8.599, 2.178, 9.426], [9.041, 1.231, 10.731], [4.647, 9.438, 7.511], [2.784, 10.136, 9.617], [0.233, 6.815, 6.257], [1.908, 10.267, 8.229], [6.268, 4.406, 8.715], [8.918, 1.454, 8.028], [4.84, 5.424, 6.107], [5.999, 0.624, 13.621], [10.433, 8.205, 8.506], [3.903, 7.026, 16.149], [6.296, 3.973, 10.24], [7.622, 9.087, 7.785], [9.355, 7.574, 10.665], [4.16, 0.255, 6.658], [5.475, 5.844, 8.682], [7.935, 2.535, 13.146], [4.175, 7.852, 7.264], [10.364, 5.351, 6.895], [8.543, 8.26, 6.732], [1.026, 4.237, 7.038], [5.018, 6.597, 15.08], [5.672, 7.662, 14.018], [4.233, 2.712, 5.514], [8.442, 10.17, 10.905], [5.255, 3.833, 6.129], [8.132, 4.278, 20.566], [6.691, 0.746, 24.496], [7.003, 2.497, 20.466], [6.694, 4.246, 24.506], [1.44, 0.744, 24.497], [5.582, 0.717, 20.887], [2.735, 9.486, 24.128], [0.386, 6.057, 18.843], [6.924, 5.991, 20.409], [9.461, 2.494, 22.737], [5.655, 2.463, 18.932], [2.898, 4.219, 20.612], [5.587, 4.228, 20.886], [9.132, 7.746, 24.549], [6.739, 5.992, 22.544], [4.37, 4.258, 19.166], [5.632, 7.756, 20.8], [6.736, 9.496, 22.539], [1.741, 5.997, 20.387], [0.355, 0.733, 20.886], [4.116, 3.828, 16.912], [0.312, 7.735, 20.836], [6.74, 2.502, 22.542], [2.843, 7.674, 20.491], [9.643, 4.139, 19.133], [1.488, 5.99, 22.544], [2.738, 2.49, 24.13], [6.692, 7.747, 24.498], [6.952, 9.464, 20.395], [8.35, 2.446, 18.863], [7.987, 9.492, 24.123], [4.208, 9.488, 22.737], [0.074, 0.744, 23.023], [7.988, 2.492, 24.127], [7.331, 3.704, 16.605], [7.988, 5.993, 24.129], [2.736, 5.988, 24.132], [0.073, 7.743, 23.023], [3.881, 7.74, 24.554], [4.315, 0.648, 19.184], [3.886, 4.238, 24.556], [9.318, 0.764, 17.117], [5.322, 7.74, 23.027], [8.366, 9.497, 18.878], [4.21, 5.99, 22.744], [9.589, 0.683, 19.223], [1.439, 7.74, 24.499], [0.076, 4.243, 23.027], [0.342, 4.253, 20.835], [1.772, 9.449, 20.386], [9.132, 0.74, 24.548], [9.459, 9.494, 22.731], [8.266, 5.914, 18.634], [3.88, 0.735, 24.55], [1.49, 2.5, 22.543], [5.72, 9.688, 18.768], [8.106, 0.731, 20.67], [3.092, 9.578, 18.809], [8.205, 5.539, 16.716], [5.327, 4.242, 23.031], [8.148, 7.653, 20.521], [1.716, 2.477, 20.455], [3.014, 2.506, 18.735], [4.212, 2.493, 22.743], [1.486, 9.491, 22.54], [9.135, 4.241, 24.55], [5.321, 0.74, 23.024], [0.481, 6.78, 15.028], [9.585, 7.822, 19.091], [1.443, 4.243, 24.505], [0.368, 9.466, 18.907], [9.46, 5.993, 22.74], [0.127, 1.188, 15.493], [4.31, 7.728, 18.783], [2.968, 5.78, 18.619], [0.605, 9.371, 12.165], [10.415, 9.351, 14.663], [9.919, 4.522, 16.994], [1.147, 4.534, 11.988], [5.695, 3.833, 15.248], [1.668, 5.529, 16.604], [2.863, 0.779, 20.652], [0.36, 2.464, 18.954], [1.959, 2.539, 16.182], [6.381, 6.01, 15.832], [1.94, 0.78, 12.857], [5.07, 4.407, 11.949], [4.608, 0.171, 12.864], [1.306, 2.546, 11.356], [7.088, 1.405, 17.013], [5.608, 5.846, 18.872], [9.238, 7.558, 16.736]]}, "structure_after_r2SCAN": {"cell_angstrom": [10.5, 10.5, 30.0], "elements": "O O Si O O Si O Si Si O O O Si O O O O O O O O O O Si O O O O O Si Si O Si Si O O O O Si O O O O Si Si O Si Si Si O O Si Si O Si O O O Si O O O Si O Si O O Si O O O Si O O Hf O O O Hf O Hf O O O O O O Hf O O Hf O O O O O Hf O Hf O Hf O Hf O Hf Hf O Hf Hf Hf O Hf O O Hf O O Hf O Hf O Hf O O O O O O O O Hf Hf O Hf O O O O Hf O Hf O O O La Gd O La O O O Gd La O O O O O Gd O Gd La O O", "tags": "10111001000001111011110001100110010111100010001010000010110100100001101012122121121112211211112112221122221222212121212211221221111211122221121211111111111111111111", "positions_angstrom": [[7.058, 8.03, 11.845], [4.267, 9.809, 9.052], [3.388, 0.977, 12.164], [7.009, 3.74, 13.27], [3.63, 2.566, 12.348], [1.011, 0.326, 7.005], [6.202, 9.382, 7.131], [9.722, 7.497, 15.037], [4.406, 6.244, 7.473], [1.91, 1.123, 5.903], [3.037, 5.492, 7.864], [6.726, 3.792, 5.444], [10.164, 8.204, 6.892], [1.113, 6.51, 10.24], [8.615, 1.786, 14.364], [3.966, 0.539, 16.73], [9.103, 2.285, 11.906], [7.624, 4.59, 7.862], [2.192, 9.034, 10.629], [8.323, 7.447, 14.082], [6.835, 1.351, 12.337], [2.982, 0.983, 10.52], [8.337, 10.475, 8.122], [10.288, 6.881, 9.433], [7.386, 8.302, 9.17], [1.831, 3.977, 9.623], [0.07, 0.697, 10.647], [5.408, 3.419, 7.725], [9.9, 5.67, 8.427], [3.06, 1.865, 16.78], [6.99, 8.14, 13.485], [10.489, 1.35, 7.71], [3.357, 1.663, 6.43], [1.956, 5.237, 10.812], [8.288, 2.269, 6.79], [5.624, 1.37, 14.644], [3.484, 5.547, 11.009], [4.459, 5.211, 13.932], [7.994, 8.529, 10.646], [9.252, 4.658, 5.94], [2.946, 2.609, 7.711], [0.332, 9.541, 6.279], [6.899, 9.725, 13.868], [2.288, 4.052, 8.039], [7.985, 3.82, 6.472], [8.599, 2.178, 9.426], [9.017, 1.147, 10.707], [4.647, 9.438, 7.511], [2.773, 10.11, 9.605], [0.233, 6.815, 6.257], [1.908, 10.267, 8.229], [6.268, 4.406, 8.715], [8.918, 1.454, 8.028], [4.84, 5.424, 6.107], [5.957, 0.458, 13.372], [10.433, 8.205, 8.506], [3.922, 6.792, 16.077], [6.344, 3.922, 10.211], [7.622, 9.087, 7.785], [9.351, 7.56, 10.658], [4.16, 0.255, 6.658], [5.475, 5.844, 8.682], [7.896, 2.41, 13.074], [4.175, 7.852, 7.264], [10.364, 5.351, 6.895], [8.543, 8.26, 6.732], [1.026, 4.237, 7.038], [4.968, 6.411, 14.937], [5.566, 7.58, 13.958], [4.233, 2.712, 5.514], [8.366, 10.114, 10.93], [5.255, 3.833, 6.129], [7.867, 3.654, 20.235], [6.433, 0.098, 24.146], [6.73, 1.871, 20.154], [6.436, 3.598, 24.156], [1.181, 0.096, 24.147], [5.302, 0.084, 20.556], [2.477, 8.839, 23.778], [0.146, 5.418, 18.533], [6.681, 5.374, 20.094], [9.203, 1.846, 22.387], [5.386, 1.834, 18.621], [2.626, 3.586, 20.306], [5.334, 3.578, 20.566], [8.874, 7.098, 24.199], [6.481, 5.345, 22.194], [4.114, 3.657, 18.893], [5.388, 7.133, 20.462], [6.478, 8.848, 22.189], [1.501, 5.375, 20.071], [0.091, 0.117, 20.548], [3.908, 3.275, 16.684], [0.062, 7.095, 20.512], [6.482, 1.855, 22.192], [2.568, 7.059, 20.14], [9.366, 3.489, 18.833], [1.229, 5.342, 22.194], [2.48, 1.842, 23.78], [6.433, 7.099, 24.148], [6.678, 8.825, 20.076], [8.09, 1.822, 18.584], [7.729, 8.845, 23.773], [3.949, 8.841, 22.387], [-0.185, 0.096, 22.673], [7.73, 1.844, 23.777], [7.058, 3.315, 16.471], [7.73, 5.345, 23.779], [2.478, 5.34, 23.782], [-0.185, 7.095, 22.673], [3.623, 7.092, 24.204], [4.041, 0.034, 18.868], [3.628, 3.591, 24.206], [8.922, 0.122, 16.861], [5.064, 7.093, 22.676], [8.116, 8.839, 18.62], [3.952, 5.343, 22.394], [9.289, 0.028, 18.939], [1.181, 7.092, 24.149], [-0.182, 3.596, 22.677], [0.071, 3.589, 20.482], [1.523, 8.835, 20.059], [8.874, 0.093, 24.198], [9.201, 8.846, 22.381], [8.069, 5.329, 18.35], [3.622, 0.087, 24.2], [1.232, 1.852, 22.193], [5.48, 9.127, 18.434], [7.821, 0.103, 20.356], [2.817, 9.003, 18.478], [8.046, 5.044, 16.441], [5.069, 3.595, 22.681], [7.89, 7.014, 20.228], [1.44, 1.842, 20.115], [2.757, 1.897, 18.42], [3.954, 1.845, 22.393], [1.228, 8.843, 22.19], [8.877, 3.593, 24.2], [5.063, 0.093, 22.674], [0.292, 6.323, 14.74], [9.345, 7.2, 18.818], [1.185, 3.595, 24.155], [0.109, 8.85, 18.604], [9.202, 5.345, 22.39], [-0.112, 0.769, 15.488], [4.066, 7.141, 18.403], [2.72, 5.144, 18.311], [0.652, 9.153, 12.142], [10.376, 8.941, 14.518], [9.712, 3.909, 16.65], [1.136, 4.527, 11.988], [5.458, 3.563, 15.086], [1.311, 4.97, 16.378], [2.597, 0.172, 20.323], [0.095, 1.813, 18.572], [1.748, 2.15, 15.893], [6.335, 5.725, 15.585], [1.912, 0.62, 12.813], [5.022, 4.329, 11.877], [4.596, -0.006, 12.581], [1.195, 2.48, 11.443], [6.745, 0.883, 16.759], [5.375, 5.196, 18.572], [9.134, 7.054, 16.532]]}, "run_times": ["melt and quench of 2 cells with the learned potential PET-MAD, 64 runs (164 atoms): 2,233 to 5,214 s each on 4 vCPUs (AMD EPYC, Intel Xeon).", "r²SCAN relaxation in VASP, 128 runs (164 atoms): 1,324 to 6,794 s each on 16 vCPUs (AMD EPYC, Intel Xeon).", "HSE06 single point in VASP, 4 runs (164 atoms): 1,535 to 2,508 s each on 16 vCPUs (AMD EPYC)."]}